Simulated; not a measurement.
{"material": "amorphous SiO₂/largely crystalline HfO₂ with an oxide layer of 75% Y and 25% Mo", "family": "dipole layers between amorphous silica and largely crystalline hafnia", "design": {"dopant": "Y", "codopant": "Mo", "share": 25}, "added_cations_1e14_per_cm2": {"Mo": 1.81, "Y": 5.44}, "method": "Learned potentials made this structure. NEP89 quenched the two films, and PET-MAD relaxed them, and then, with every mass set to 25 u, melted the middle of the stack at 5000 K, held it at 3200 K for 4.5 ps, cooled it to 1400 K in 9 ps and then to 100 K, and relaxed it. r²SCAN at 500 eV (PAW, Γ point, dipole correction) then relaxed it for up to 12 steps, towards 0.12 eV/Å. Atoms tagged 0 stayed where the potentials put them, and those tagged 2 moved as one body. The undoped stacks' and crystalline oxides' values were calculated beforehand in the DFT code, with the same PAW files. A threshold shift is the vacuum step of a blank, which is the same stack with a layer of HfO₂, less this stack's.", "check_against_measurements": "This method missed its check: for six elements, differences between mean shifts were 0.32 V off, where 0.25 was allowed and predicting no change gives 0.44. That supports a large change's direction, and not its size. The other quantities are unchecked. No measured shift was compared for Mo. Measured with Y alone, in other stacks: −0.14 V for 0.1 nm of its oxide, and −0.22 V for 0.7 nm (Zheng et al., IEEE Transactions on Electron Devices, 2022).", "limits": "There is no silicon channel, gate metal or fixed charge, and the layer was put at the interface by hand. The potentials have no explicit long-range electrostatics. PET-MAD's energies favour large dipoles more than r²SCAN's do, so it probably exaggerates differences between layers. The slab's free faces can set its gap. The melt's height is fixed by an assumed volume for each oxide, which the added thickness mostly repeats.", "note": "This is one small glass. Its step scatters from glass to glass by 0.6 to 1.2 V, depending on the layer, so only the mean of many is a prediction. A state's shares are as the DFT code divides it among the atoms, and another division would give other shares.", "zero_of_the_shifts": "The blank only adds HfO₂ to HfO₂, which should shift nothing, yet its vacuum step lies 0.26 ± 0.05 V from that of the stack with no layer, for an unknown cause. So the zero of these shifts is unsure by about that much, and those from the blank were mostly more negative than the measured ones.", "threshold_shift_of_all_cells_V": {"mean": -0.419, "standard_error": 0.08, "cells": 128, "mean_from_the_stack_with_no_layer": -0.154}, "r2SCAN": {"vacuum_step_hafnia_less_silica_eV": -0.854, "slab_gap_eV": 2.68, "highest_filled_state_shares": {"O": 0.94, "Si": 0.0, "Hf": 0.03, "Y": 0.03, "Mo": 0.0}, "lowest_empty_state_shares": {"O": 0.39, "Si": 0.0, "Hf": 0.01, "Y": 0.03, "Mo": 0.57}, "threshold_shift_V": -0.376, "largest_force_left_eV_per_angstrom": 0.481, "dopants": {"Mo": {"effective_coordination_number": 4.04, "oxygen_bond_angstrom": 1.785, "share_of_its_oxygens_on_Si": 0.11, "share_of_its_oxygens_on_Hf": 0.22}, "Y": {"effective_coordination_number": 5.38, "oxygen_bond_angstrom": 2.266, "share_of_its_oxygens_on_Si": 0.15, "share_of_its_oxygens_on_Hf": 0.59}}, "Si_O_Si_bridges": 46, "oxygens_on_one_Si": 4, "O_O_bonds": 0}, "structure_from_the_learned_potentials": {"cell_angstrom": [10.5, 10.5, 30.0], "elements": "O Si O O Si Si O O O O O Si O Si O Si O O Si O O O O Si Si O Si O Si O Si O O O Si Si O O Si O O O Si O Si O Si Si Si O O O Si Si O O O Si O O O O O O O Si O O O O O O O O O Hf Hf O O O O O O O O Hf O O O O O O O Hf O O O O O O Hf Hf O O O O Hf O Hf Hf O O O Hf Hf O O O O Hf O O O Hf O Hf O O O Hf Hf Hf O Hf O Hf O Hf Hf Hf Hf O O Hf O Y O Y Y Mo Y Y O O O O O O O Mo O Y O O O O O", "tags": "10000011001001100010110110111100101010111001000100110000111000100000101021221112222212211222121221111221111112211112122111212222222222111122111111111111111111111111111", "positions_angstrom": [[8.378, 9.475, 9.785], [5.124, 1.172, 6.381], [5.323, 3.706, 8.719], [8.865, 1.651, 6.084], [7.66, 2.62, 6.603], [10.136, 1.412, 7.054], [7.853, 1.594, 12.737], [3.989, 0.346, 10.565], [8.237, 4.099, 6.351], [4.528, 6.225, 8.725], [0.157, 8.45, 12.411], [8.641, 9.618, 8.211], [7.549, 8.554, 5.36], [5.411, 0.611, 11.249], [2.938, 2.555, 12.092], [0.167, 6.698, 8.745], [8.772, 8.165, 7.509], [3.753, 8.69, 9.186], [2.915, 10.038, 9.63], [9.89, 0.076, 7.933], [9.802, 4.333, 10.306], [5.261, 1.139, 12.808], [0.75, 8.021, 7.949], [9.688, 7.366, 11.714], [0.917, 9.875, 12.184], [2.434, 0.303, 8.245], [7.264, 8.719, 10.689], [8.136, 7.85, 11.727], [2.292, 3.547, 11.056], [3.312, 4.331, 10.094], [5.025, 7.752, 8.77], [9.002, 6.321, 5.541], [6.158, 1.775, 10.428], [10.246, 2.674, 8.083], [9.3, 1.777, 12.067], [6.013, 2.256, 8.916], [10.275, 0.532, 12.37], [3.163, 4.462, 7.322], [10.241, 2.882, 9.676], [1.406, 4.689, 11.836], [6.333, 9.806, 11.424], [3.552, 1.296, 6.001], [1.809, 5.321, 7.02], [1.852, 10.149, 13.49], [9.44, 5.14, 6.569], [1.423, 5.681, 8.573], [2.34, 0.419, 6.635], [10.3, 4.563, 11.862], [8.935, 7.883, 5.901], [7.305, 10.165, 7.487], [1.675, 9.842, 10.71], [9.871, 3.2, 12.658], [4.047, 4.688, 8.714], [1.264, 8.144, 6.4], [5.156, 1.198, 8.019], [0.493, 4.634, 6.299], [6.257, 7.82, 9.815], [6.644, 1.372, 13.777], [9.241, 1.85, 10.443], [9.471, 5.82, 8.047], [0.996, 1.225, 6.23], [10.416, 8.448, 5.496], [9.694, 5.93, 12.485], [2.024, 6.709, 6.153], [6.22, 2.295, 5.891], [6.49, 9.203, 6.438], [7.465, 2.416, 8.207], [5.609, 8.139, 7.294], [10.251, 7.156, 10.212], [2.268, 9.375, 6.113], [1.274, 2.65, 10.133], [5.518, 10.246, 5.704], [4.475, 5.024, 24.59], [2.819, 6.65, 18.934], [6.96, 10.273, 22.823], [8.434, 3.273, 24.21], [9.532, 6.812, 20.544], [0.337, 10.141, 18.976], [5.758, 3.297, 19.115], [1.71, 3.27, 22.824], [4.477, 8.522, 24.587], [6.957, 3.274, 22.827], [9.682, 3.282, 22.622], [4.478, 1.523, 24.587], [3.057, 8.556, 20.584], [5.845, 5.024, 23.117], [4.435, 10.275, 22.63], [3.041, 5.039, 20.901], [8.286, 1.548, 20.613], [1.71, 6.77, 22.826], [2.035, 1.518, 24.637], [9.73, 1.525, 24.576], [0.298, 1.552, 20.935], [0.596, 5.02, 23.109], [9.923, 4.542, 16.453], [7.289, 8.524, 24.638], [2.034, 5.018, 24.639], [7.168, 8.268, 17.199], [9.587, 8.95, 16.028], [5.596, 8.436, 20.988], [4.37, 10.484, 17.145], [0.599, 8.519, 23.107], [4.431, 6.775, 22.632], [5.602, 1.476, 20.934], [8.336, 8.611, 20.787], [8.151, 6.869, 19.072], [6.732, 1.464, 19.183], [2.992, 10.33, 18.686], [6.911, 8.535, 19.348], [0.6, 1.519, 23.106], [7.29, 1.522, 24.637], [5.502, 10.128, 19.093], [8.06, 10.287, 18.819], [9.493, 10.294, 20.461], [4.218, 3.309, 20.502], [2.035, 8.521, 24.638], [3.529, 3.511, 14.634], [6.959, 6.773, 22.828], [1.712, 10.271, 22.821], [1.684, 5.047, 19.403], [1.743, 8.501, 17.062], [5.576, 5.105, 20.913], [9.728, 5.026, 24.583], [9.436, 3.219, 20.516], [9.73, 8.522, 24.578], [8.436, 6.771, 24.211], [4.43, 3.278, 22.632], [9.682, 6.774, 22.622], [7.288, 5.023, 24.64], [3.18, 3.269, 24.216], [8.436, 10.272, 24.208], [5.847, 1.522, 23.116], [9.686, 10.274, 22.622], [3.182, 10.269, 24.214], [5.564, 6.783, 18.923], [6.854, 5.053, 19.073], [3.115, 1.546, 20.697], [4.201, 6.773, 20.518], [3.182, 6.769, 24.216], [5.848, 8.524, 23.115], [4.121, 10.292, 20.566], [8.304, 4.887, 20.502], [0.336, 5.073, 20.973], [1.632, 8.474, 19.019], [0.356, 8.425, 20.918], [1.592, 1.583, 19.084], [0.224, 6.734, 18.822], [5.485, 6.889, 16.662], [3.211, 1.392, 13.781], [9.612, 2.95, 17.103], [9.044, 6.924, 17.046], [1.026, 9.964, 15.863], [4.636, 8.798, 16.35], [8.28, 3.001, 18.504], [6.778, 0.072, 14.636], [7.276, 5.508, 17.118], [6.076, 1.101, 17.224], [3.035, 0.751, 15.879], [0.206, 3.475, 18.915], [5.061, 4.092, 15.21], [5.402, 5.689, 14.585], [7.846, 10.229, 16.436], [4.779, 4.52, 16.866], [0.49, 1.737, 16.965], [2.853, 3.465, 18.933], [8.615, 2.018, 16.011], [6.245, 2.76, 14.576]]}, "structure_after_r2SCAN": {"cell_angstrom": [10.5, 10.5, 30.0], "elements": "O Si O O Si Si O O O O O Si O Si O Si O O Si O O O O Si Si O Si O Si O Si O O O Si Si O O Si O O O Si O Si O Si Si Si O O O Si Si O O O Si O O O O O O O Si O O O O O O O O O Hf Hf O O O O O O O O Hf O O O O O O O Hf O O O O O O Hf Hf O O O O Hf O Hf Hf O O O Hf Hf O O O O Hf O O O Hf O Hf O O O Hf Hf Hf O Hf O Hf O Hf Hf Hf Hf O O Hf O Y O Y Y Mo Y Y O O O O O O O Mo O Y O O O O O", "tags": "10000011001001100010110110111100101010111001000100110000111000100000101021221112222212211222121221111221111112211112122111212222222222111122111111111111111111111111111", "positions_angstrom": [[8.399, 9.45, 9.784], [5.124, 1.172, 6.381], [5.323, 3.706, 8.719], [8.865, 1.651, 6.084], [7.66, 2.62, 6.603], [10.136, 1.412, 7.054], [7.962, 1.302, 12.607], [3.99, 0.353, 10.538], [8.237, 4.099, 6.351], [4.528, 6.225, 8.725], [0.178, 8.458, 12.373], [8.641, 9.618, 8.211], [7.549, 8.554, 5.36], [5.402, 0.592, 11.24], [3.165, 2.569, 12.084], [0.167, 6.698, 8.745], [8.772, 8.165, 7.509], [3.753, 8.69, 9.186], [2.925, 10.034, 9.615], [9.89, 0.076, 7.933], [9.88, 4.283, 10.306], [5.335, 0.99, 12.84], [0.75, 8.021, 7.949], [9.711, 7.358, 11.705], [1.055, 9.827, 12.171], [2.434, 0.303, 8.245], [7.276, 8.684, 10.669], [8.152, 7.835, 11.733], [2.381, 3.52, 11.092], [3.311, 4.381, 10.102], [5.025, 7.752, 8.77], [9.002, 6.321, 5.541], [6.145, 1.779, 10.435], [10.246, 2.674, 8.083], [9.422, 1.688, 12.058], [6.013, 2.256, 8.916], [10.514, 0.562, 12.451], [3.163, 4.462, 7.322], [10.343, 2.838, 9.681], [1.439, 4.587, 11.92], [6.315, 9.773, 11.347], [3.552, 1.296, 6.001], [1.809, 5.321, 7.02], [2.155, 9.99, 13.36], [9.44, 5.14, 6.569], [1.423, 5.681, 8.573], [2.34, 0.419, 6.635], [10.329, 4.515, 11.871], [8.935, 7.883, 5.901], [7.305, 10.165, 7.487], [1.685, 9.784, 10.649], [9.819, 3.172, 12.653], [4.047, 4.688, 8.714], [1.264, 8.144, 6.4], [5.156, 1.198, 8.019], [0.493, 4.634, 6.299], [6.285, 7.777, 9.788], [6.811, 0.952, 13.669], [9.397, 1.752, 10.437], [9.471, 5.82, 8.047], [0.996, 1.225, 6.23], [10.416, 8.448, 5.496], [9.749, 5.913, 12.467], [2.024, 6.709, 6.153], [6.22, 2.295, 5.891], [6.49, 9.203, 6.438], [7.465, 2.416, 8.207], [5.609, 8.139, 7.294], [10.242, 7.143, 10.203], [2.268, 9.375, 6.113], [1.377, 2.619, 10.149], [5.518, 10.246, 5.704], [5.81, 4.43, 23.978], [4.105, 6.074, 18.382], [8.294, 9.679, 22.211], [9.769, 2.68, 23.598], [10.811, 6.202, 19.935], [1.608, 9.578, 18.209], [7.061, 2.727, 18.526], [3.044, 2.676, 22.212], [5.812, 7.928, 23.975], [8.291, 2.68, 22.215], [11.016, 2.688, 22.01], [5.812, 0.929, 23.975], [4.367, 7.946, 20.057], [7.179, 4.43, 22.505], [5.769, 9.681, 22.018], [4.356, 4.432, 20.291], [9.623, 0.96, 20.038], [3.044, 6.176, 22.214], [3.37, 0.924, 24.025], [11.064, 0.932, 23.964], [1.645, 0.946, 20.271], [1.931, 4.427, 22.497], [11.066, 4.007, 15.819], [8.624, 7.931, 24.026], [3.369, 4.424, 24.027], [8.364, 7.768, 16.62], [10.654, 8.414, 15.502], [6.915, 7.868, 20.398], [5.66, 9.914, 16.503], [1.934, 7.925, 22.495], [5.766, 6.182, 22.02], [6.908, 0.886, 20.349], [9.667, 8.05, 20.174], [9.424, 6.319, 18.478], [8.042, 0.894, 18.633], [4.254, 9.626, 18.078], [8.202, 7.991, 18.76], [1.934, 0.926, 22.494], [8.625, 0.928, 24.025], [6.775, 9.548, 18.489], [9.362, 9.729, 18.198], [10.82, 9.72, 19.807], [5.526, 2.715, 19.898], [3.37, 7.928, 24.026], [3.896, 3.408, 14.801], [8.293, 6.179, 22.216], [3.047, 9.677, 22.209], [2.988, 4.447, 18.798], [2.752, 7.648, 16.526], [6.895, 4.53, 20.31], [11.063, 4.432, 23.971], [10.774, 2.628, 19.904], [11.064, 7.928, 23.966], [9.77, 6.178, 23.599], [5.764, 2.685, 22.02], [11.017, 6.18, 22.01], [8.622, 4.429, 24.028], [4.515, 2.675, 23.604], [9.77, 9.678, 23.596], [7.181, 0.929, 22.504], [11.02, 9.68, 22.01], [4.516, 9.676, 23.601], [6.866, 6.259, 18.363], [8.128, 4.509, 18.478], [4.432, 0.943, 20.032], [5.508, 6.187, 19.936], [4.516, 6.175, 23.604], [7.182, 7.93, 22.503], [5.417, 9.676, 19.966], [9.632, 4.304, 19.863], [1.654, 4.434, 20.371], [2.938, 7.84, 18.471], [1.673, 7.865, 20.254], [2.944, 0.991, 18.408], [1.493, 6.054, 18.272], [6.736, 6.384, 16.101], [3.189, 1.45, 13.904], [10.832, 2.421, 16.486], [10.314, 6.394, 16.462], [2.064, 9.353, 15.694], [5.681, 8.147, 15.913], [9.581, 2.423, 17.917], [7.092, -0.389, 14.431], [8.515, 4.972, 16.541], [7.398, 0.567, 16.743], [4.162, 0.214, 15.487], [1.503, 2.867, 18.244], [5.599, 3.734, 15.052], [6.11, 5.15, 14.185], [8.911, 9.722, 15.765], [5.795, 4.313, 16.671], [1.795, 1.314, 16.176], [4.158, 2.866, 18.315], [9.834, 1.43, 15.43], [6.621, 2.274, 14.623]]}, "run_times": ["melt and quench of 2 cells with the learned potential PET-MAD, 64 runs (167 atoms): 3,238 to 5,527 s each on 4 vCPUs (AMD EPYC, Intel Xeon).", "r²SCAN relaxation, 128 runs (167 atoms): 131 to 953 s each on 16 vCPUs (AMD EPYC, Intel Xeon).", "HSE06 single point, 4 runs (167 atoms): 482 to 805 s each on 16 vCPUs (AMD EPYC, Intel Xeon)."]}